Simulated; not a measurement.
{"formula": "BaV(PO4)2", "space_group": "P-1", "property": "refractive index and optical absorption", "method": {"name": "r²SCAN+U by independent particles, moved to HSE06's gap, without excitons, local fields, phonons or spin–orbit coupling", "program": "dft", "known_error": "We have no test on magnets, and in our tests on 54 other crystals with direct gaps over 1.2 eV, it missed the refractive index measured below the gap by 3% on average."}, "notes": ["The onsets share the error of HSE06's gap. In our tests on seven magnetic oxides of Ti or V, HSE06's gap was 0.9 to 2.2 eV wider than the measured one.", "Coordinates of k are in the reciprocal axes of the conventional cell.", "The remaining notes are on the crystal's structure and ground state.", "r²SCAN+U can choose the wrong magnetic order, or give one to a crystal that really has none.", "A U can give moments to a compound with one d electron that really has none, as it does the metal SrVO₃, and VO₂, whose ions really pair.", "With a U, an order of the d orbitals can distort a crystal far more than it really does."], "caution": "Some of these results are doubtful; see the notes after them.", "structure": {"cell": {"a": 4.873, "b": 4.88, "c": 7.641, "alpha": 88.59, "beta": 88.84, "gamma": 60.8}, "sites": [["Ba", "1a", 0, 0, 0], ["V", "1b", 0, 0, 0.5], ["P", "2i", 0.338, 0.3425, 0.2828], ["O", "2i", 0.076, 0.6697, 0.3374], ["O", "2i", 0.2672, 0.0876, 0.3641], ["O", "2i", 0.3368, 0.3238, 0.0853], ["O", "2i", 0.3401, 0.7173, 0.6549]], "relaxed_in": "r²SCAN+U (U = 1 eV on V)", "starting_structure": "a calculated one from the Alexandria database"}, "values": {"refractive_index_at_long_wavelengths": 1.84, "electronic_permittivity": 3.38, "refractive_index_at_589_nm": 1.9, "refractive_index_at_589_nm_by_polarisation": {"at 46° from c": 1.83, "at 45° from b": 1.85, "at 36° from a": 2.01}, "birefringence_at_long_wavelengths": 0.145, "birefringence_at_589_nm": 0.181, "abbe_number": null, "onset_of_direct_absorption_at_1_per_μm_eV": 2.83, "onset_above_band_gap_eV": 0.18, "onset_of_direct_absorption_at_10_per_μm_eV": 4.13, "direct_absorption_at_589_nm_per_μm": 0, "efficiency_of_an_ideal_solar_cell_0.5_μm_thick_by_direct_absorption_percent": 5.6}, "ground_state": {"method": "r²SCAN+U", "program": "dft", "energy_above_hull_meV_per_atom": 15, "magnetic_order": "ferromagnetic", "kind_of_order_is_decided_in_this_method": false}, "notes_on_the_results": {"notes": ["Every transition is moved up by 1.59 eV, which makes the least direct gap 2.67 eV, as in HSE06. That is also its band gap, to within 0.02 eV.", "The transition across r²SCAN+U's least direct gap, at the zone-boundary point k = (0.5, 0, 0.5), is forbidden or nearly so: its Kane energy 2|p|²/m is under 0.01 eV. No transition at that point up to 3.0 eV higher has a mean Kane energy of 1 eV.", "Some polarisation reaches 1 per μm at 2.72 eV, but from 3.35 to 3.80 eV none does, and only at 3.89 eV do they all. The first polarisation lies at 10° from b and the last at 17° from c, 88° apart. In between, the strongest absorption falls back to 0.00 per μm, at 3.66 eV.", "Up to 10 eV, the mean ε₂, smoothed by 0.1 eV, has 7 peaks, of which the lowest in energy and the most prominent are 0.44 at 3.1 eV, 2.7 at 4.4 eV, 2.5 at 5.3 eV and 2.1 at 7.2 eV.", "The mean index rises by 0.0609 from 656 to 486 nm, for an Abbe number of 14.7, which doesn't count, since the crystal absorbs at or near those wavelengths.", "Sunlight (AM1.5G) offers 4.5 mA/cm² above the band gap of 2.65 eV, of which a film 500 nm thick on a mirror, with no reflection at its front, absorbs 2.6. With only the radiative loss of a perfect absorber with that gap, a film's efficiency would be 5.6%. That is as uncertain as the absorption near the edge.", "The shift exceeds the gap that it corrects, so the strength of the absorption near the edge is uncertain. Where that absorption is strong, the index is uncertain too, even at long wavelengths. In a magnet one shift for all transitions is crude, and those within an ion's own shell, which colour many such crystals, are missing.", "A weaker band lies below the main absorption, and the onset at 1 per μm may be either's.", "The remaining notes are on the crystal's structure and ground state.", "The crystal's relaxation began in space group P-3 with 12 atoms in the primitive cell, and didn't keep that symmetry.", "The crystal lies 15 meV per atom above another structure of this formula, one from OQMD in space group C2/m.", "The magnetic order is undecided, since the lowest states are too close to rank with confidence."]}, "run_times": {"this_property": ["HSE06 single point with band energies (12 atoms, 60 k-points, bands at 8 k-points, spin-polarised): 47 s on 16 vCPUs (AMD EPYC).", "r²SCAN+U single point with independent-particle optics (12 atoms, 256 k-points, 87 bands, k·p interpolation between the k-points, spin-polarised): 49 s on 16 vCPUs (AMD EPYC).", "r²SCAN+U single point with independent-particle optics (12 atoms, 256 k-points, 1 k-point for the optics, 26 empty bands, spin-polarised): 45 s on 16 vCPUs (AMD EPYC).", "Together these used 38 vCPU-minutes."]}}